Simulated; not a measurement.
{"formula": "Rh4AlSi3", "space_group": "R3", "property": "phonon-limited electrical resistivity", "method": {"name": "Harmonic phonons and their coupling to the electrons by linear response in r²SCAN, without spin–orbit coupling, and then the Boltzmann equation, whose result our own script scales to the converged plasma energy", "program": "dft", "known_error": "In our tests it gave 0.35 to 1.6 times the measured resistivities of 37 compounds, and typically 0.85 times."}, "notes": ["The mesh of phonons stands for a supercell 14 Å wide. The electrons' smearing of 0.4 eV, with which the phonons were calculated, can hide a weak charge-density wave. For the sums over the Fermi surface, the phonons and their coupling were interpolated onto a much denser mesh.", "The resistivity that is given without an axis is the inverse of the conductivity's mean over directions, the mean free path is a mean too, and the plasma energy a root mean square.", "In our tests on 20 superconductors, λ in r²SCAN was typically 1.5 times the value inferred from experiment."], "caution": "Some of these results are doubtful; see the notes after them.", "structure": {"cell": {"a": 6.642, "c": 8.218}, "sites": [["Rh", "3a", 0, 0, 0], ["Rh", "9b", 0.0217, 0.758, 0.4647], ["Al", "3a", 0, 0, 0.6929], ["Si", "9b", 0.0996, 0.3879, 0.9032]], "relaxed_in": "r²SCAN", "starting_structure": "a calculated one, made by putting other elements into a structure from the Materials Project or the Crystallography Open Database and relaxing it with the learned potential PET-OMat"}, "values": {"resistivity_300K_microohm_cm": 92, "resistivity_by_axis_300K_microohm_cm": {"a": 95, "c": 87}, "resistivity_rise_300K_percent_per_K": 0.37, "resistivity_77K_microohm_cm": 13, "resistivity_of_8nm_wire_along_best_of_three_axes_300K_microohm_cm": 100, "current_weighted_mean_free_path_300K_nm": 1.8, "drude_lifetime_300K_fs": 5.6, "electronic_thermal_conductivity_by_wiedemann_franz_300K_W_per_m_K": 8.0, "plasma_energy_eV": 3.1, "plasma_energy_by_axis_eV": {"a": 3.0, "c": 3.2}, "root_mean_square_fermi_speed_1e6_m_per_s": 0.28, "states_of_both_spins_at_fermi_level_per_eV_per_atom": 0.61, "electron_phonon_coupling_lambda": 0.72, "transport_electron_phonon_coupling": 0.77, "phonon_energy_below_which_half_of_the_transport_coupling_lies_meV": 17, "phonon_energy_below_which_half_of_the_resistivity_at_77K_lies_meV": 14}, "ground_state": {"method": "r²SCAN", "program": "dft", "energy_above_hull_meV_per_atom": 55, "magnetic_order": "none"}, "notes_on_the_results": {"notes": ["In μΩ cm, the resistivity is 1207 times the transport coupling, λ_tr, over the square of the plasma energy in eV, times 0.94 for how fully 300 K excites the phonons, and times 1.00 for the rest: the current favours the states that scatter least, and the bands change within kT of the Fermi level. The rise with temperature and the value at 77 K are by Ziman's formula, which at 77 K lay 10 to 80% above the full Boltzmann equation in our tests.", "The mean free path is so short that a real crystal's resistivity would begin to saturate, below the value given. The wire is a square one along c, the best of three directions at right angles, whose walls scatter every electron diffusely. Wires in other directions may differ: in our two tests on cubic metals, they gave up to 7% more in NiAl, and about twice as much in ReO₃.", "The mean free path isn't scaled to the converged plasma energy, and its convergence with the mesh for the Fermi surface wasn't checked. With an eighth of the points on the mesh for the Fermi surface, the resistivity comes out within 1%, and the wire's differs by under 1%. The full mesh's density of states is within 3% of the converged one. The phonons' own mesh wasn't refined. The phonons were calculated directly at none of the wavevectors that would double the primitive cell, so an instability there could be missed."]}, "run_times": {"this_property": ["r²SCAN single point, 2 runs (8 atoms): 10 s (108 k-points) and 33 s (864 k-points) on 4 vCPUs (Intel Xeon).", "r²SCAN relaxation (8 atoms, 432 k-points, 3 steps): 7 s on 16 vCPUs (Intel Xeon).", "r²SCAN DFPT electron–phonon coupling with its ground state, Boltzmann resistivity and Eliashberg equations (8 atoms, 6×6×6 k-mesh, 3×3×3 q-mesh, 18×18×18 fine k- and q-mesh): 14 min on 60 vCPUs (Intel Xeon).", "Together these used 14 vCPU-hours."]}}